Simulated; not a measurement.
{"formula": "C10H10N4S", "space_group": "P-1", "property": "Bader charges", "method": {"name": "r²SCAN+rVV10, with Bader's analysis of the density", "program": "our DFT code", "known_error": "In our tests on over 100 crystals, our DFT code's and VASP's mean charges of an element differed by 0.01 e in the median, and by about 0.3 e at most, in perchlorates, where our DFT code's match a calculation with all the electrons."}, "notes": ["Sites are numbered by element in the order of the structure's list, and are given only where an element's atoms differ by 0.05 e or more.", "A Bader charge is not an oxidation state: in a salt it's usually smaller, and in an alloy it also counts how the atoms share the space.", "Our own script averages the atoms' charges, and gives any maximum of the density on a bond between two like atoms of a non-metal or metalloid to those atoms.", "The remaining notes are on the crystal's structure and ground state.", "In a crystal of molecules, the gap in r²SCAN+rVV10 was typically 35 to 45% narrower than by G₀W₀ in our tests."], "structure": {"cell": {"a": 6.784, "b": 7.283, "c": 10.751, "alpha": 77.65, "beta": 87.13, "gamma": 70.26}, "sites": [["C", "2i", 0.0225, 0.2489, -0.0021], ["C", "2i", 0.0248, 0.5432, 0.2137], ["C", "2i", 0.0717, 0.8317, 0.8886], ["C", "2i", 0.0948, 0.8175, 0.4009], ["C", "2i", 0.109, 0.6215, 0.1031], ["C", "2i", 0.1909, 0.4067, 0.7753], ["C", "2i", 0.24, 0.2001, 0.9866], ["C", "2i", 0.2403, 0.9919, 0.6436], ["C", "2i", 0.3233, 0.7359, 0.387], ["C", "2i", 0.323, 0.278, 0.8758], ["H", "2i", 0.1254, 0.4412, 0.2919], ["H", "2i", 0.2417, 0.7868, 0.8865], ["H", "2i", 0.2538, 0.4709, 0.6887], ["H", "2i", 0.2777, 0.5807, 0.0939], ["H", "2i", 0.3262, 0.1343, 0.4659], ["H", "2i", 0.3414, 0.1037, 0.0662], ["H", "2i", 0.363, 0.6249, 0.3272], ["H", "2i", 0.3845, 0.8543, 0.3424], ["H", "2i", 0.3955, 0.6652, 0.4811], ["H", "2i", 0.4916, 0.2385, 0.8676], ["N", "2i", 0.0094, 0.2388, 0.5022], ["N", "2i", 0.0383, 0.0331, 0.6893], ["N", "2i", 0.0476, 0.0461, 0.2038], ["N", "2i", 0.2128, 0.1233, 0.5319], ["S", "2i", 0.4687, 0.8206, 0.704]], "relaxed_in": "r²SCAN+rVV10", "starting_structure": "a measured one from the Crystallography Open Database"}, "values": {"mean_charges_e": {"C": 0.22, "H": 0.11, "N": -0.83, "S": -0.04}, "charges_of_unlike_sites_e": {"C1": 0.0, "C2": -0.03, "C3": 0.66, "C4": 1.08, "C5": -0.04, "C6": -0.04, "C7": -0.04, "C8": 0.66, "C9": 0.0, "C10": -0.04, "H1": 0.06, "H2": 0.11, "H3": 0.07, "H4": 0.05, "H5": 0.5, "H6": 0.08, "H7": 0.06, "H8": 0.08, "H9": 0.06, "H10": 0.05, "N1": -0.75, "N2": -0.89, "N3": -0.78, "N4": -0.88}, "mean_basin_volumes_Å3": {"C": 9.8, "H": 6.0, "N": 13.1, "S": 30.7}}, "ground_state": {"method": "r²SCAN+rVV10", "program": "our DFT code", "energy_above_hull_meV_per_atom": 248, "magnetic_order": "none"}, "notes_on_the_results": {"notes": ["The remaining notes are on the crystal's structure and ground state.", "Its volume ends 7% smaller than in the measured structure from which it began. The calculation leaves out thermal and zero-point expansion."]}, "run_times": {"this_property": ["Our DFT code, r²SCAN+rVV10 single point with Bader charges (50 atoms, 90 k-points): 42 s on 16 vCPUs (AMD EPYC)."]}}